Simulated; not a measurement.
{"formula": "CsMnZrS3", "space_group": "Cmcm", "property": "electric field gradients and quadrupole couplings", "method": {"name": "r²SCAN+rVV10", "program": "dft", "known_error": "In our tests on 74 crystals, none a known magnet or with a U, 83 quadrupole couplings lay typically 10% from the measured ones, but small ones can be far off, and in four salts with nearly degenerate d orbitals Fe's Mössbauer splittings were mostly 1.6 to 3 times too large."}, "notes": ["The gradients are for atoms at rest. Vzz is the tensor's principal value of largest size. A coupling is the size of eQVzz/h, for the isotope's tabulated quadrupole moment Q (Stone, IAEA, INDC(NDS)-0833, 2021). A site's number counts its element's sites in the structure's order.", "The gradients are those of the magnetic state, whose order, uneven filling of the orbitals or slight distortion can give a site a gradient or an asymmetry that the structure's symmetry forbids. Where it makes a site's atoms differ, the largest is given. An NQR line leaves out the hyperfine field of that order, which would split it.", "The remaining notes are on the crystal's structure and ground state.", "Without a U, r²SCAN+rVV10 can turn an insulating sulfide or selenide with moments into a metal, as r²SCAN did GaV₄S₈ in our tests, though most such metals had no gap in HSE06 either.", "r²SCAN+rVV10 can give a metal moments that are too large, or that the real one lacks, and can choose the wrong order."], "caution": "Some of these results are doubtful; see the notes after them.", "values": {"sites": {"Cs": {"Vzz_1e21_V_per_m2": 9.3, "asymmetry": 0.38, "isotope": "133Cs", "quadrupole_coupling_size_MHz": 0.772, "highest_NQR_line_MHz": 0.163}, "Mn": {"Vzz_1e21_V_per_m2": -3.97, "asymmetry": 0.19, "Vzz_axis": "along c", "isotope": "55Mn", "quadrupole_coupling_size_MHz": 31.7, "highest_NQR_line_MHz": 9.43}, "Zr": {"Vzz_1e21_V_per_m2": 2.27, "asymmetry": 0.33, "isotope": "91Zr", "quadrupole_coupling_size_MHz": 9.64, "highest_NQR_line_MHz": 2.83}, "S1": {"Vzz_1e21_V_per_m2": -0.79, "asymmetry": 0.12, "isotope": "33S", "quadrupole_coupling_size_MHz": 1.32, "highest_NQR_line_MHz": 0.662}, "S2": {"Vzz_1e21_V_per_m2": -0.75, "asymmetry": 0.12, "isotope": "33S", "quadrupole_coupling_size_MHz": 1.25, "highest_NQR_line_MHz": 0.629}}}, "structure": {"cell": {"a": 3.831, "b": 15.396, "c": 9.982}, "sites": [["Cs", "4c", 0, 0.2612, 0.25], ["Mn", "4c", 0, 0.5384, 0.25], ["Zr", "4a", 0, 0, 0], ["S", "4c", 0, 0.9476, 0.25], ["S", "8f", 0, 0.3866, 0.5479]], "relaxed_in": "r²SCAN+rVV10", "starting_structure": "a calculated one from the Alexandria database"}, "ground_state": {"method": "r²SCAN+rVV10", "program": "dft", "energy_above_hull_meV_per_atom": 16, "magnetic_order": "ferromagnetic", "kind_of_order_is_decided_in_this_method": false}, "notes_on_the_results": {"notes": ["By Löwdin's projections, Mn's d orbitals hold 5.55 electrons, and dxy + dx²−y² − (dxz + dyz)/2 − dz² is −0.11, with z along the axis of Vzz. These counts move charge from anions to cations, so they compare only between sites with like neighbours, and to about 0.03 electron. A positive imbalance makes Vzz more positive, but uneven p orbitals, which aren't counted, often outweigh it.", "At Cs, Zr, S1 and S2, a coarser mesh of k-points may change the gradient by up to a quarter, or by 0.04 × 10²¹ V/m² where it is small.", "The remaining notes are on the crystal's structure and ground state.", "The magnetic order is undecided, since the lowest states are too close to rank with confidence."]}, "run_times": {"this_property": ["r²SCAN+rVV10 single point with electric field gradients, 2 runs (12 atoms, spin-polarised): 49 s (375 k-points) and 69 s (800 k-points) on 16 vCPUs (Intel Xeon).", "r²SCAN+rVV10 single point (12 atoms, 320 k-points, spin-polarised): 48 s on 16 vCPUs (Intel Xeon).", "Together these used 44 vCPU-minutes."]}}